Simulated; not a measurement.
{"formula": "Fe2Pd6Al", "space_group": "Fmmm", "property": "magnetocrystalline anisotropy and orbital moments", "method": {"name": "r²SCAN with spin–orbit coupling, in the projected form, by second variation, summed by tetrahedra", "program": "dft", "known_error": "On 20 ferromagnetic metals in our tests, given their measured structures and orders, it had the measured easy direction for 16 and the anisotropy constant within a factor of two for 10, but another order can reverse its sign. r²SCAN has no unique form for spins that can tilt. On 60 random magnets with small cells, in the DFT code but with smearing, older PAW data and coarser k-meshes, the spin–orbit part in its multicollinear form, which we trust less, differed from the projected form's by a median of 21%, and had the other sign for 6. In the projected form, second variation came within 10% of self-consistent runs for 56 of the 58 of those that had both."}, "notes": ["These values belong to the calculated collinear order, which may well not be the real one, and another order would have others.", "The anisotropy field is 2K/M, the magnetic hardness is √(K/μ₀M²), and the bound on the energy product is for a coercivity as large as that field.", "The anisotropy is for 0 K, and includes the dipolar energy. We haven't tested the orbital moments against measurements.", "An element's sites are numbered as they come in the structure.", "The remaining notes are on the crystal's structure and ground state.", "r²SCAN puts the magnetic metals Cr, Fe and Co too low in energy beside many of their compounds, so one that has been made can seem unstable, most of all where that element is among its competing phases.", "r²SCAN can give a metal moments that are too large, or that the real one lacks, and can choose the wrong order."], "values": {"anisotropy_constant_MJ_per_m3": 0.24, "anisotropy_energy_meV_per_magnetic_atom": 0.096, "easy_axis": "c", "hard_axis": "b", "direction_is_clear_of_the_k_point_error": true, "anisotropy_field_T": 0.85, "magnetic_hardness_parameter": 0.78, "bound_on_the_energy_product_kJ_per_m3": 98, "spin_magnetisation_T": 0.7, "orbital_moments_μB": {"spins along c": {"Fe": 0.035, "Pd1": 0.013, "Pd2": 0.028}, "spins along a": {"Fe": 0.034, "Pd1": 0.021, "Pd2": 0.022}}}, "structure": {"cell": {"a": 4.142, "b": 10.018, "c": 12.446}, "sites": [["Fe", "8i", 0, 0, 0.3326], ["Pd", "8h", 0, 0.3483, 0], ["Pd", "16m", 0, 0.1527, 0.166], ["Al", "4a", 0, 0, 0]], "relaxed_in": "r²SCAN", "starting_structure": "a calculated one from the Alexandria database"}, "ground_state": {"method": "r²SCAN", "program": "dft", "energy_above_hull_meV_per_atom": 20, "magnetic_order": "ferromagnetic"}, "notes_on_the_results": {"notes": ["Spin–orbit coupling is added to the collinear state by second variation. In r²SCAN the spin moments within atomic spheres are Fe 3.41, Pd1 0.15, Pd2 0.21, Al −0.03 μB.", "The easiest direction is c. Spins along a cost 0.096 meV per magnetic atom more, and along b, the hardest, 0.115. The barrier between the first two is K = 0.237 MJ/m³, to within about 0.035 from the k-points and how they are summed.", "In meV per magnetic atom, the energy along a less that along c is made of +0.095 from spin–orbit coupling in second variation with smearing, +0.015 from removing the smearing and −0.014 from the dipolar fields between the atoms (without a sample's shape). Half the change in each element's spin–orbit energy is Fe −0.005, Pd +0.099, Al +0.000. That splits what two elements cause together equally between them, and would add up to the first part if second order were exact.", "Orbital moments are means over a site's atoms, projected on orthogonalised (Löwdin) atomic orbitals, in second variation, and positive where parallel to the atom's spin.", "The dipolar part is summed over the spin density of the run without spin–orbit coupling. It leaves out each atom's field on itself, taking an atom to be all the points that lie nearest to it.", "In its projected form, r²SCAN sees the spin density only along the direction that is being tested, so a tilt of the spins away from that direction has no exchange field.", "The finest k-mesh has 2,592 points. The directions' energies are summed on it by tetrahedra, which have no smearing but converge more slowly with the k-mesh. The density, the spin and orbital moments and the elements' shares have a Gaussian smearing of 0.1 eV. The PAW data and the cutoff, of 561 eV, are the defaults of the DFT code."]}, "run_times": {"this_property": ["r²SCAN single point (9 atoms, 324 k-points, spin-polarised): 31 s on 4 vCPUs (Intel Xeon).", "NumPy and SciPy, dipolar sum over the spin density: 5 s on 4 vCPUs (Intel Xeon).", "r²SCAN single point with force-theorem magnetic anisotropy, continued from the converged state (9 atoms, 324 k-points, 2,592-point k-mesh for the non-self-consistent bands, spin-polarised): 4.9 min on 4 vCPUs (Intel Xeon).", "Together these used 22 vCPU-minutes."]}}